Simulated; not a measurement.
{"series": "A molecule parts over two of the surface's atoms (the etchant: HCl; the proton's relay: none; the earlier steps: 1 × HCl on one cation; the atoms to which its halves are drawn: a cation and As)", "what_changes": "the surface and its site", "about": "These values are gathered from the members' own records, and the series may have further members that aren't given here. A pair of members is compared in the methods that have both. The methods disagree on it if two put it in opposite orders, each by more than any stated margin, and it's otherwise too close to tell if one is within that margin. Signs are counted likewise. A percentage is null where the mean size is within the margin. Agreement between methods doesn't show that they're right.", "quantities": [{"quantity": "the barrier from the lowest earlier minimum on the surface to the saddle, in eV", "methods_and_checks": ["Plane-wave PAW DFT on slabs in VASP 6.6.1, with no zero-point terms. A learned potential proposed the structures, r²SCAN+rVV10 converged them, and any other method is a single point on those. This sort of step hasn't been checked against measurements. Where 17 saddles from the same search were set against experiments, mostly for small molecules on silicon and metals, r²SCAN+rVV10's energy from the gas was off by 0.38 eV on average (70% of their mean size), and too low in 16. These checks, and any counts of repeated searches, are from calculations in our DFT code, another code. The quickest 26 of 28 steps that were searched afresh in both codes had the same sort of outcome, though in one a search found only a part of the path. Their r²SCAN+rVV10 barriers and other energies differed by a mean 0.018 eV (under 2%), and by at most 0.05 eV but for two reaction energies (0.13 and 0.28 eV), whose searches probably found different products. The other 2 weren't compared. RPBE has no dispersion term, so can put a state that dispersion binds, as it does a large adsorbed molecule, far too high. The methods' agreement is therefore also counted without it."], "members": [{"member": "bare GaAs(110); Ga and As", "note": "Only a later part of the step has a saddle. On its path the gas has already split at other atoms by the path's start, at -1.24 eV in r²SCAN+rVV10, and the way on to the named cation is uphill. In its path's product the new halogen also bridges to a second cation, Ga50."}, {"member": "bare InAs(110); In and As", "note": "Its own record lists a doubt. On its path the gas has already split at other atoms by intermediate 1, at -1.10 eV in r²SCAN+rVV10, and the way on to the named cation is uphill. In its path's product the new halogen also bridges to a second cation, In50.", "r²SCAN+rVV10": 0.71, "HSE06-D3(BJ)": 0.83, "rev-vdW-DF2": 0.6, "RPBE": 0.58}, {"member": "bare In₀.₅Ga₀.₅As(110); Ga and As", "note": "Its own record lists a doubt. On its path the gas has already split at other atoms by intermediate 1, at -0.93 eV in r²SCAN+rVV10, and the way on to the named cation is uphill. In its path's product the new halogen also bridges to a second cation, In53.", "r²SCAN+rVV10": 0.52, "HSE06-D3(BJ)": 0.56, "rev-vdW-DF2": 0.45, "RPBE": 0.55}, {"member": "bare In₀.₅Ga₀.₅As(110); In and As", "note": "The reacting atom loses a halogen on the way, so the path doesn't end in the named product. Its path starts after some of the surface's atoms have changed their bonds, whose barrier wasn't calculated."}], "agreement": {"margin": 0.03, "all methods but RPBE": {"on_each_member's_sign": {"agree": 2, "disagree": 0}, "on_each_pair's_order": {"agree": 1, "disagree": 0}}, "all methods": {"on_each_member's_sign": {"agree": 2, "disagree": 0}, "on_each_pair's_order": {"agree": 0, "disagree": 0, "too_close_to_tell": 1}}, "HSE06-D3(BJ) against r²SCAN+rVV10": {"on_each_member's_sign": {"agree": 2, "disagree": 0}, "on_each_pair's_order": {"agree": 1, "disagree": 0}, "mean_difference": 0.08, "mean_absolute_difference_as_percent_of_the_mean_size": 13.0, "mean_absolute_difference_in_changes_between_members_as_percent_of_their_mean_size": 42.1}, "rev-vdW-DF2 against r²SCAN+rVV10": {"on_each_member's_sign": {"agree": 2, "disagree": 0}, "on_each_pair's_order": {"agree": 1, "disagree": 0}, "mean_difference": -0.09, "mean_absolute_difference_as_percent_of_the_mean_size": 14.6, "mean_absolute_difference_in_changes_between_members_as_percent_of_their_mean_size": 21.1}, "RPBE against r²SCAN+rVV10": {"on_each_member's_sign": {"agree": 2, "disagree": 0}, "on_each_pair's_order": {"agree": 0, "disagree": 0, "too_close_to_tell": 1}, "mean_difference": -0.05, "mean_absolute_difference_as_percent_of_the_mean_size": 13.0, "mean_absolute_difference_in_changes_between_members_as_percent_of_their_mean_size": 84.2}}}, {"quantity": "the largest rise on the whole way from the reactants to the products, any desorption included, in eV", "methods_and_checks": ["Plane-wave PAW DFT on slabs in VASP 6.6.1, with no zero-point terms. A learned potential proposed the structures, r²SCAN+rVV10 converged them, and any other method is a single point on those. This sort of step hasn't been checked against measurements. Where 17 saddles from the same search were set against experiments, mostly for small molecules on silicon and metals, r²SCAN+rVV10's energy from the gas was off by 0.38 eV on average (70% of their mean size), and too low in 16. These checks, and any counts of repeated searches, are from calculations in our DFT code, another code. The quickest 26 of 28 steps that were searched afresh in both codes had the same sort of outcome, though in one a search found only a part of the path. Their r²SCAN+rVV10 barriers and other energies differed by a mean 0.018 eV (under 2%), and by at most 0.05 eV but for two reaction energies (0.13 and 0.28 eV), whose searches probably found different products. The other 2 weren't compared. RPBE has no dispersion term, so can put a state that dispersion binds, as it does a large adsorbed molecule, far too high. The methods' agreement is therefore also counted without it."], "members": [{"member": "bare GaAs(110); Ga and As", "note": "Only a later part of the step has a saddle. On its path the gas has already split at other atoms by the path's start, at -1.24 eV in r²SCAN+rVV10, and the way on to the named cation is uphill. In its path's product the new halogen also bridges to a second cation, Ga50."}, {"member": "bare InAs(110); In and As", "note": "Its own record lists a doubt. On its path the gas has already split at other atoms by intermediate 1, at -1.10 eV in r²SCAN+rVV10, and the way on to the named cation is uphill. In its path's product the new halogen also bridges to a second cation, In50.", "r²SCAN+rVV10": 0.71, "HSE06-D3(BJ)": 0.83, "rev-vdW-DF2": 0.6, "RPBE": 0.58}, {"member": "bare In₀.₅Ga₀.₅As(110); Ga and As", "note": "Its own record lists a doubt. On its path the gas has already split at other atoms by intermediate 1, at -0.93 eV in r²SCAN+rVV10, and the way on to the named cation is uphill. In its path's product the new halogen also bridges to a second cation, In53.", "r²SCAN+rVV10": 0.52, "HSE06-D3(BJ)": 0.56, "rev-vdW-DF2": 0.45, "RPBE": 0.55}, {"member": "bare In₀.₅Ga₀.₅As(110); In and As", "note": "The reacting atom loses a halogen on the way, so the path doesn't end in the named product. Its path starts after some of the surface's atoms have changed their bonds, whose barrier wasn't calculated."}], "agreement": {"margin": 0.03, "all methods but RPBE": {"on_each_member's_sign": {"agree": 2, "disagree": 0}, "on_each_pair's_order": {"agree": 1, "disagree": 0}}, "all methods": {"on_each_member's_sign": {"agree": 2, "disagree": 0}, "on_each_pair's_order": {"agree": 0, "disagree": 0, "too_close_to_tell": 1}}, "HSE06-D3(BJ) against r²SCAN+rVV10": {"on_each_member's_sign": {"agree": 2, "disagree": 0}, "on_each_pair's_order": {"agree": 1, "disagree": 0}, "mean_difference": 0.08, "mean_absolute_difference_as_percent_of_the_mean_size": 13.0, "mean_absolute_difference_in_changes_between_members_as_percent_of_their_mean_size": 42.1}, "rev-vdW-DF2 against r²SCAN+rVV10": {"on_each_member's_sign": {"agree": 2, "disagree": 0}, "on_each_pair's_order": {"agree": 1, "disagree": 0}, "mean_difference": -0.09, "mean_absolute_difference_as_percent_of_the_mean_size": 14.6, "mean_absolute_difference_in_changes_between_members_as_percent_of_their_mean_size": 21.1}, "RPBE against r²SCAN+rVV10": {"on_each_member's_sign": {"agree": 2, "disagree": 0}, "on_each_pair's_order": {"agree": 0, "disagree": 0, "too_close_to_tell": 1}, "mean_difference": -0.05, "mean_absolute_difference_as_percent_of_the_mean_size": 13.0, "mean_absolute_difference_in_changes_between_members_as_percent_of_their_mean_size": 84.2}}}, {"quantity": "the saddle's energy from the gas, in eV", "methods_and_checks": ["Plane-wave PAW DFT on slabs in VASP 6.6.1, with no zero-point terms. A learned potential proposed the structures, r²SCAN+rVV10 converged them, and any other method is a single point on those. This sort of step hasn't been checked against measurements. Where 17 saddles from the same search were set against experiments, mostly for small molecules on silicon and metals, r²SCAN+rVV10's energy from the gas was off by 0.38 eV on average (70% of their mean size), and too low in 16. These checks, and any counts of repeated searches, are from calculations in our DFT code, another code. The quickest 26 of 28 steps that were searched afresh in both codes had the same sort of outcome, though in one a search found only a part of the path. Their r²SCAN+rVV10 barriers and other energies differed by a mean 0.018 eV (under 2%), and by at most 0.05 eV but for two reaction energies (0.13 and 0.28 eV), whose searches probably found different products. The other 2 weren't compared. RPBE has no dispersion term, so can put a state that dispersion binds, as it does a large adsorbed molecule, far too high. The methods' agreement is therefore also counted without it."], "members": [{"member": "bare GaAs(110); Ga and As", "note": "Only a later part of the step has a saddle. On its path the gas has already split at other atoms by the path's start, at -1.24 eV in r²SCAN+rVV10, and the way on to the named cation is uphill. In its path's product the new halogen also bridges to a second cation, Ga50."}, {"member": "bare InAs(110); In and As", "note": "Its own record lists a doubt. On its path the gas has already split at other atoms by intermediate 1, at -1.10 eV in r²SCAN+rVV10, and the way on to the named cation is uphill. In its path's product the new halogen also bridges to a second cation, In50.", "r²SCAN+rVV10": -0.39, "HSE06-D3(BJ)": -0.31, "rev-vdW-DF2": -0.34, "RPBE": 0.01}, {"member": "bare In₀.₅Ga₀.₅As(110); Ga and As", "note": "Its own record lists a doubt. On its path the gas has already split at other atoms by intermediate 1, at -0.93 eV in r²SCAN+rVV10, and the way on to the named cation is uphill. In its path's product the new halogen also bridges to a second cation, In53.", "r²SCAN+rVV10": -0.41, "HSE06-D3(BJ)": -0.38, "rev-vdW-DF2": -0.35, "RPBE": 0.22}, {"member": "bare In₀.₅Ga₀.₅As(110); In and As", "note": "The reacting atom loses a halogen on the way, so the path doesn't end in the named product. Its path starts after some of the surface's atoms have changed their bonds, whose barrier wasn't calculated."}], "agreement": {"margin": 0.03, "all methods but RPBE": {"on_each_member's_sign": {"agree": 2, "disagree": 0}, "on_each_pair's_order": {"agree": 0, "disagree": 0, "too_close_to_tell": 1}}, "all methods": {"on_each_member's_sign": {"agree": 0, "disagree": 1, "too_close_to_tell": 1}, "on_each_pair's_order": {"agree": 0, "disagree": 1}}, "HSE06-D3(BJ) against r²SCAN+rVV10": {"on_each_member's_sign": {"agree": 2, "disagree": 0}, "on_each_pair's_order": {"agree": 0, "disagree": 0, "too_close_to_tell": 1}, "mean_difference": 0.055, "mean_absolute_difference_as_percent_of_the_mean_size": 13.7, "mean_absolute_difference_in_changes_between_members_as_percent_of_their_mean_size": null}, "rev-vdW-DF2 against r²SCAN+rVV10": {"on_each_member's_sign": {"agree": 2, "disagree": 0}, "on_each_pair's_order": {"agree": 0, "disagree": 0, "too_close_to_tell": 1}, "mean_difference": 0.055, "mean_absolute_difference_as_percent_of_the_mean_size": 13.7, "mean_absolute_difference_in_changes_between_members_as_percent_of_their_mean_size": null}, "RPBE against r²SCAN+rVV10": {"on_each_member's_sign": {"agree": 0, "disagree": 1, "too_close_to_tell": 1}, "on_each_pair's_order": {"agree": 0, "disagree": 0, "too_close_to_tell": 1}, "mean_difference": 0.515, "mean_absolute_difference_as_percent_of_the_mean_size": 128.8, "mean_absolute_difference_in_changes_between_members_as_percent_of_their_mean_size": null}}}, {"quantity": "the adsorption energy, in eV", "methods_and_checks": ["Plane-wave PAW DFT on slabs in VASP 6.6.1, with no zero-point terms. A learned potential proposed the structures, r²SCAN+rVV10 converged them, and any other method is a single point on those. This sort of step hasn't been checked against measurements. Where 17 saddles from the same search were set against experiments, mostly for small molecules on silicon and metals, r²SCAN+rVV10's energy from the gas was off by 0.38 eV on average (70% of their mean size), and too low in 16. These checks, and any counts of repeated searches, are from calculations in our DFT code, another code. The quickest 26 of 28 steps that were searched afresh in both codes had the same sort of outcome, though in one a search found only a part of the path. Their r²SCAN+rVV10 barriers and other energies differed by a mean 0.018 eV (under 2%), and by at most 0.05 eV but for two reaction energies (0.13 and 0.28 eV), whose searches probably found different products. The other 2 weren't compared. RPBE has no dispersion term, so can put a state that dispersion binds, as it does a large adsorbed molecule, far too high. The methods' agreement is therefore also counted without it."], "members": [{"member": "bare GaAs(110); Ga and As", "note": "Its own record lists a doubt. Its path starts with one bond already parted, for which no saddle was located. On its path the gas has already split at other atoms by the path's start, at -1.24 eV in r²SCAN+rVV10, and the way on to the named cation is uphill. In its path's product the new halogen also bridges to a second cation, Ga50.", "r²SCAN+rVV10": -0.76, "HSE06-D3(BJ)": -0.75, "rev-vdW-DF2": -0.67, "RPBE": -0.16}, {"member": "bare InAs(110); In and As", "note": "Its own record lists a doubt. On its path the gas has already split at other atoms by intermediate 1, at -1.10 eV in r²SCAN+rVV10, and the way on to the named cation is uphill. In its path's product the new halogen also bridges to a second cation, In50.", "r²SCAN+rVV10": -0.75, "HSE06-D3(BJ)": -0.72, "rev-vdW-DF2": -0.68, "RPBE": -0.2}, {"member": "bare In₀.₅Ga₀.₅As(110); Ga and As", "note": "Its own record lists a doubt. On its path the gas has already split at other atoms by intermediate 1, at -0.93 eV in r²SCAN+rVV10, and the way on to the named cation is uphill. In its path's product the new halogen also bridges to a second cation, In53.", "r²SCAN+rVV10": -0.81, "HSE06-D3(BJ)": -0.79, "rev-vdW-DF2": -0.7, "RPBE": -0.23}, {"member": "bare In₀.₅Ga₀.₅As(110); In and As", "note": "Its own record lists a doubt. Its path starts after some of the surface's atoms have changed their bonds, whose barrier wasn't calculated.", "r²SCAN+rVV10": -0.66, "HSE06-D3(BJ)": -0.67, "rev-vdW-DF2": -0.58, "RPBE": -0.09}], "agreement": {"margin": 0.03, "all methods but RPBE": {"on_each_member's_sign": {"agree": 4, "disagree": 0}, "on_each_pair's_order": {"agree": 3, "disagree": 0, "too_close_to_tell": 3}}, "all methods": {"on_each_member's_sign": {"agree": 4, "disagree": 0}, "on_each_pair's_order": {"agree": 3, "disagree": 0, "too_close_to_tell": 3}}, "HSE06-D3(BJ) against r²SCAN+rVV10": {"on_each_member's_sign": {"agree": 4, "disagree": 0}, "on_each_pair's_order": {"agree": 5, "disagree": 0, "too_close_to_tell": 1}, "mean_difference": 0.0125, "mean_absolute_difference_as_percent_of_the_mean_size": 2.3, "mean_absolute_difference_in_changes_between_members_as_percent_of_their_mean_size": 28.3}, "rev-vdW-DF2 against r²SCAN+rVV10": {"on_each_member's_sign": {"agree": 4, "disagree": 0}, "on_each_pair's_order": {"agree": 3, "disagree": 0, "too_close_to_tell": 3}, "mean_difference": 0.0875, "mean_absolute_difference_as_percent_of_the_mean_size": 11.7, "mean_absolute_difference_in_changes_between_members_as_percent_of_their_mean_size": 28.3}, "RPBE against r²SCAN+rVV10": {"on_each_member's_sign": {"agree": 4, "disagree": 0}, "on_each_pair's_order": {"agree": 4, "disagree": 0, "too_close_to_tell": 2}, "mean_difference": 0.575, "mean_absolute_difference_as_percent_of_the_mean_size": 77.2, "mean_absolute_difference_in_changes_between_members_as_percent_of_their_mean_size": 34.8}}}, {"quantity": "the reaction energy, in eV", "methods_and_checks": ["Plane-wave PAW DFT on slabs in VASP 6.6.1, with no zero-point terms. A learned potential proposed the structures, r²SCAN+rVV10 converged them, and any other method is a single point on those. This sort of step hasn't been checked against measurements. Where 17 saddles from the same search were set against experiments, mostly for small molecules on silicon and metals, r²SCAN+rVV10's energy from the gas was off by 0.38 eV on average (70% of their mean size), and too low in 16. These checks, and any counts of repeated searches, are from calculations in our DFT code, another code. The quickest 26 of 28 steps that were searched afresh in both codes had the same sort of outcome, though in one a search found only a part of the path. Their r²SCAN+rVV10 barriers and other energies differed by a mean 0.018 eV (under 2%), and by at most 0.05 eV but for two reaction energies (0.13 and 0.28 eV), whose searches probably found different products. The other 2 weren't compared. RPBE has no dispersion term, so can put a state that dispersion binds, as it does a large adsorbed molecule, far too high. The methods' agreement is therefore also counted without it."], "members": [{"member": "bare GaAs(110); Ga and As", "note": "Its own record lists a doubt. On its path the gas has already split at other atoms by the path's start, at -1.24 eV in r²SCAN+rVV10, and the way on to the named cation is uphill. In its path's product the new halogen also bridges to a second cation, Ga50. Its path ends as *GaCl–Cl + H (on 1 As), where Cl63 is shared with Ga50.", "r²SCAN+rVV10": -0.34, "HSE06-D3(BJ)": -0.22, "rev-vdW-DF2": -0.33, "RPBE": -0.01}, {"member": "bare InAs(110); In and As", "note": "Its own record lists a doubt. On its path the gas has already split at other atoms by intermediate 1, at -1.10 eV in r²SCAN+rVV10, and the way on to the named cation is uphill. In its path's product the new halogen also bridges to a second cation, In50. Its path ends as *InCl–Cl + H (on 1 As), where Cl63 is shared with In50.", "r²SCAN+rVV10": -0.47, "HSE06-D3(BJ)": -0.33, "rev-vdW-DF2": -0.42, "RPBE": -0.15}, {"member": "bare In₀.₅Ga₀.₅As(110); Ga and As", "note": "Its own record lists a doubt. On its path the gas has already split at other atoms by intermediate 1, at -0.93 eV in r²SCAN+rVV10, and the way on to the named cation is uphill. In its path's product the new halogen also bridges to a second cation, In53. Its path ends as *GaCl–Cl + H (on 1 As), where Cl63 is shared with In53.", "r²SCAN+rVV10": -0.41, "HSE06-D3(BJ)": -0.38, "rev-vdW-DF2": -0.36, "RPBE": 0.22}, {"member": "bare In₀.₅Ga₀.₅As(110); In and As", "note": "Other bonds changed too, so its value isn't this step's. Its path starts after some of the surface's atoms have changed their bonds, whose barrier wasn't calculated."}], "agreement": {"margin": 0.03, "all methods but RPBE": {"on_each_member's_sign": {"agree": 3, "disagree": 0}, "on_each_pair's_order": {"agree": 1, "disagree": 1, "too_close_to_tell": 1}}, "all methods": {"on_each_member's_sign": {"agree": 1, "disagree": 1, "too_close_to_tell": 1}, "on_each_pair's_order": {"agree": 1, "disagree": 2}}, "HSE06-D3(BJ) against r²SCAN+rVV10": {"on_each_member's_sign": {"agree": 3, "disagree": 0}, "on_each_pair's_order": {"agree": 2, "disagree": 1}, "mean_difference": 0.0967, "mean_absolute_difference_as_percent_of_the_mean_size": 23.8, "mean_absolute_difference_in_changes_between_members_as_percent_of_their_mean_size": 84.6}, "rev-vdW-DF2 against r²SCAN+rVV10": {"on_each_member's_sign": {"agree": 3, "disagree": 0}, "on_each_pair's_order": {"agree": 2, "disagree": 0, "too_close_to_tell": 1}, "mean_difference": 0.0367, "mean_absolute_difference_as_percent_of_the_mean_size": 9.0, "mean_absolute_difference_in_changes_between_members_as_percent_of_their_mean_size": 30.8}, "RPBE against r²SCAN+rVV10": {"on_each_member's_sign": {"agree": 1, "disagree": 1, "too_close_to_tell": 1}, "on_each_pair's_order": {"agree": 2, "disagree": 1}, "mean_difference": 0.427, "mean_absolute_difference_as_percent_of_the_mean_size": 104.9, "mean_absolute_difference_in_changes_between_members_as_percent_of_their_mean_size": 238.5}}}]}